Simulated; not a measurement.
{"formula": "BAsO4", "space_group": "I-4", "property": "electric field gradients and quadrupole couplings", "method": {"name": "r²SCAN", "program": "dft", "known_error": "In our tests on 74 crystals, 83 quadrupole couplings of various elements lay typically 10% from the measured ones, and within 25% four times in five, though small ones can be far off."}, "notes": ["The gradients are for atoms at rest. Vzz is the tensor's principal value of largest size. A coupling is the size of eQVzz/h, for the isotope's tabulated quadrupole moment Q (Stone, IAEA, INDC(NDS)-0833, 2021).", "The remaining notes are on the crystal's structure and ground state.", "The gap in r²SCAN is typically 20 to 30% too narrow, by our tests."], "values": {"sites": {"B": {"Vzz_1e21_V_per_m2": -0.008, "asymmetry": 0.0, "isotope": "11B", "quadrupole_coupling_size_MHz": 0.0075, "highest_NQR_line_MHz": 0.0037}, "As": {"Vzz_1e21_V_per_m2": -0.48, "asymmetry": 0.0, "Vzz_axis": "along c", "isotope": "75As", "quadrupole_coupling_size_MHz": 3.63, "highest_NQR_line_MHz": 1.82}, "O": {"Vzz_1e21_V_per_m2": 14.7, "asymmetry": 0.45, "isotope": "17O", "quadrupole_coupling_size_MHz": 9.11, "highest_NQR_line_MHz": 2.63}}}, "structure": {"cell": {"a": 4.486, "c": 6.813}, "sites": [["B", "2a", 0, 0, 0], ["As", "2c", 0, 0.5, 0.25], ["O", "8g", 0.1579, 0.2246, 0.1175]], "relaxed_in": "r²SCAN", "starting_structure": "a measured one from the Crystallography Open Database"}, "ground_state": {"method": "r²SCAN", "program": "dft", "energy_above_hull_meV_per_atom": 0, "magnetic_order": "none"}, "notes_on_the_results": {"notes": ["By Löwdin's projections, As's p orbital along the axis of Vzz holds 0.65 electrons, and the two across it 0.62 each on average. These counts move charge from anions to cations, so they compare only between sites with like neighbours, and to about 0.03 electron. So small an imbalance says little about the gradient.", "The remaining notes are on the crystal's structure and ground state.", "An estimate puts this formula's other structure higher. It rests on a stored DFT result in the DFT code's r²SCAN+rVV10, shifted by a fit to the scale of the DFT code's r²SCAN. Only the shift depends on a structure that a learned potential relaxed."]}, "run_times": {"this_property": ["r²SCAN single point with electric field gradients (6 atoms, 576 k-points): 6 s on 4 vCPUs (Intel Xeon).", "r²SCAN single point (6 atoms, 576 k-points): 6 s on 4 vCPUs (AMD EPYC).", "Together these used 48 vCPU-seconds."]}}